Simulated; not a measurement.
{"step": "RuH2(PF3)4* → RuH2(PF3)3* + PF3*", "covered_by": "PF3*, 3 in the cell, or 1.9 a nm²", "face": "Ru(0001)", "about": "Part of a network of reactions for the thermal atomic layer deposition of Ru on itself. The slab was cut from the crystal at rev-vdW-DF2's lattice (a = 2.711, c = 4.276 Å), and is 6.4 Å thick, with its lowest 50% of atoms held. In rev-vdW-DF2's tests of this slab with Cl, CO and an adatom, a finer k-mesh than the energies' moved an energy of adsorption by up to 0.01 eV (0.5%), a wider cell (where the site was the same) by 0.01 eV (0.6%), and more held layers by 0.07 eV (3.3%), where the percentages are of those energies' mean size.", "method": "Plane-wave PAW DFT in our DFT code. rev-vdW-DF2 made the structures and vibrations, from starts that learned potentials proposed, and r²SCAN+rVV10, optB88-vdW and RPBE are single points on those structures. optB88-vdW is close kin to rev-vdW-DF2, so their agreement shows little. RPBE has no dispersion, so it binds large fragments too weakly, to the slab and to each other. A star marks what is adsorbed. Energies are electronic, with no zero-point energy unless they say so. PET-MAD ran with D3 dispersion. The slab is Ru100, with its lowest 50 atoms held, in a cell of 1.59 nm² by 25 Å, with a dipole correction. Its k-mesh is 2×2 shifted for structures and 3×3 shifted for energies, which are extrapolated from a Gaussian smearing of 0.2 eV. Each energy had a search for lower electronic states. rev-vdW-DF2's also tested for a magnet, and the other methods have spin only where it found one. In a bond or a structure the slab's atoms are marked (s) and the layer's (l), and z is from the slab's highest atom under the layer alone. Atoms count as bonded within 1.22 times the sum of their covalent radii plus 0.1 Å, and hollows of different stacking aren't told apart. Wavenumbers are with the slab held still, so by the reduced mass the stretch of a bond to one of its atoms is too low, by up to about half where that atom is much the lighter. The layer is held still too, so the stretch of a heavy atom's bond to one of its light atoms can be several times too low. The layer's copies are spectators, and whatever the equation names is added to them. Every structure has that same count, which stay whole on the slab but are arranged anew, and its energy is taken against the layer alone, as its own search arranged it, which needn't be the lowest way. What is added can squeeze the spectators into the rest of a small cell, which can cost more than on a wide face at this coverage. Only a metal atom that is added, bare or in a complex, may bond to spectators, and not if one of its ligands is their like. Any other bond to one counts as another species, and so as another step. Whether such a layer would form, or last at a process's temperature, isn't tested here. Each reactant and product is at its lowest found, in a cell of its own with the whole layer. But RuH2(PF3)4* was sought by landing the free molecule, so a lower form may lie behind a barrier. A path may pass through such a form, and the values still count from the given one.", "the_layer_alone_in_rev-vdW-DF2": {"copies_by_their_bonds": {"P to 1 Ru": 3}}, "search": "The learned potential PET-MAD began 18 scans and 40 guesses with the bonds half made, tried tops in 80 further arrangements of the spectators, and refined the lowest. DFT tried 4 of its lowest paths, and a lower one may exist. Moves between sites, of the spectators too, are taken to be faster than the step.", "known_errors": ["Against 15 barriers of small molecules on Ru, Rh, Ir and NiAl, derived from measurements (three are those of functionals that match molecular beams, one of them RPBE), the mean absolute error was 0.41 eV (46% of the mean size) in rev-vdW-DF2, 0.50 (55%) in r²SCAN+rVV10, 0.35 (39%) in optB88-vdW and 0.16 (18%) in RPBE. On average rev-vdW-DF2 put the 7 from the gas 0.56 eV (77%) too low, the 5 splittings on the surface 0.29 eV (31%) too low and the 3 recombinations 0.28 eV (22%) too high. In rev-vdW-DF2, 29 differences between them of over 0.2 eV (0.87 on average) were 58% off, and 86% had the right sign. So rev-vdW-DF2 missed our pass mark (0.2 eV and 25%, with differences under 50% off and 85% right in sign). RPBE met it. Trends between faces are barely tested. No measured case had a halogen, a precursor or a large ligand, or was on Mo or a silicide.", "In all 26 whole reactions that were checked against tabulated enthalpies (of metal halides, carbonyls and RuO₄), all four methods put the way from the gaseous precursor to the film too far uphill, by a mean 1.6 to 1.9 eV a molecule (47% to 57% of the mean size). Their spread doesn't show this error, and how it's shared among the steps is unknown.", "That check is of clean faces. Among spectators only two values were checked, water's binding among O on Ru and CO's barrier to burning among O on Rh (with 0.44 of a layer, against the measured 0.5), and the mean absolute error was 0.18 eV (20% of the mean size) in rev-vdW-DF2, 0.33 (37%) in r²SCAN+rVV10, 0.18 (21%) in optB88-vdW and 0.27 (30%) in RPBE. These are too few for a pass.", "A lower arrangement may exist. A fragment that is no step's reactant has seldom had such a start.", "Of 161 random states and tops on covered faces, a search twice as long from another seed found one lower by over 0.1 eV for 29 (18%), by 1.12 eV at most, and only a higher one for 25. It found one for 1 of the 2 that had none.", "In 14 random cases with no spin in the narrower cells, VASP's r²SCAN+rVV10 gave the saddles' heights over their two ends within 0.008 eV of this program's on average (1.0% of their mean size), and 0.04 eV at worst."], "outcome": "On the lowest proposed path DFT found no saddle, and its start relaxed straight to the products. The top is no stationary point: DFT relaxed it with its reacting coordinates held where PET-MAD's path was highest, and with springs on any other bond within the adsorbate that was about to part.", "entrance": "PET-MAD pressed the molecule through the layer onto the slab and lifted it off in several ways, and DFT relaxed only the highest point of the lowest one or two, with the height of its centre held and springs that keep its bonds from stretching far, which can raise it. A point whose layer then moved by over 0.8 Å is passed over, so the easiest way in may be lower. It lay 4.1 Å from the slab, and at -0.29 eV against the free molecule in rev-vdW-DF2. So no clear barrier over the gas was seen, but the potential may hide one further in.", "in_rev-vdW-DF2": {"apart": {"RuH2(PF3)4*": "H to 1 Ru"}, "along_the_path": {"top": {"eV_against_the_top_on_the_structures_mesh": 0.0, "parting_Ru1–P7_Å": 3.65, "bonded": "Ru to 3 Ru; F to 1 Ru (×2); P to 1 Ru (×3); H to 1 Ru"}, "after": {"eV_against_the_top_on_the_structures_mesh": -0.11, "parting_Ru1–P7_Å": 3.46, "bonded": "Ru to 3 Ru; P to 1 Ru (×2); F to 1 Ru; H to 1 Ru"}}, "at_the_top": {"bonds_to_the_slab_Å": {"Ru1–Ru(s)": [2.77, 2.83, 2.87], "F2–Ru(s)": [2.4], "P3–Ru(s)": [2.82], "P7–Ru(s)": [2.21], "F10–Ru(s)": [2.1], "P11–Ru(s)": [2.32], "H18–Ru(s)": [1.73]}, "own_bonds_Å": {"Ru1–P3": 2.24, "F2–P3": 1.67, "P3–F4": 1.6, "P3–F5": 1.59, "F6–P7": 1.59, "P7–F8": 1.58, "P7–F9": 1.6, "Ru1–P11": 2.32, "F10–P11": 1.9, "P11–F12": 1.61, "P11–F13": 1.59, "Ru1–P15": 2.21, "F14–P15": 1.57, "P15–F16": 1.57, "P15–F17": 1.57, "Ru1–H18": 1.84, "Ru1–H19": 1.6}, "bader_charge_e": -0.78, "bader_charges_e": {"Ru1": 0.09, "F2": -0.78, "P3": 2.18, "F4": -0.81, "F5": -0.78, "F6": -0.8, "P7": 2.27, "F8": -0.8, "F9": -0.8, "F10": -0.69, "P11": 1.89, "F12": -0.8, "F13": -0.78, "F14": -0.79, "P15": 2.45, "F16": -0.79, "F17": -0.78}, "work_function_eV": {"the_layer_alone": 5.58, "with_it": 5.74}, "wavenumbers_cm-1": "49i 34 46 52 54 60 65 76 83 89 96 99 104 112 125 167 171 188 191 193 196 210 212 229 257 275 289 321 324 337 340 343 358 360 366 376 382 482 485 495 509 571 597 727 745 749 763 773 785 799 822 841 850 858 1119 1476 2090", "to_the_nearest_spectators_Å": ["F10–P(l) 2.94", "F4–P(l) 3.29", "F2–P(l) 3.32"], "structure_Å": "Ru1 0.00 0.00 2.29; F2 -3.59 1.08 2.19; P3 -2.21 0.24 2.61; F4 -2.98 -1.16 2.68; F5 -2.45 0.66 4.13; F6 -1.06 3.03 3.18; P7 -0.03 3.65 2.15; F8 1.27 3.49 3.04; F9 -0.34 5.16 2.56; F10 1.18 -4.03 1.95; P11 0.70 -2.21 2.23; F12 2.21 -2.11 2.77; F13 -0.03 -2.87 3.49; F14 2.55 1.12 4.04; P15 1.09 0.55 4.14; F16 1.36 -0.59 5.18; F17 0.48 1.60 5.14; H18 1.55 0.74 1.62; H19 -0.68 -0.80 3.49; Ru(s) -1.36 0.58 -0.06; Ru(s) 0.05 -1.79 0.04; Ru(s) 1.38 0.60 -0.10; Ru(s) -4.04 0.62 -0.12; Ru(s) 0.00 3.00 0.03; Ru(s) 1.37 -4.11 -0.14; P(l) 2.59 -6.59 2.20; P(l) -4.00 -4.25 2.20; P(l) -6.87 0.61 2.20"}}, "notes": ["On the clean face's lowest proposed path DFT found no saddle, as it only falls towards the products, so there is no top to compare.", "Where a top lies below the reactants or the products, the barrier is only the rise to the higher of those.", "In RPBE the reactant lies above the free molecule at this structure, so barriers and rates from that state mean little there."], "doubts": ["Some of these results are doubtful; see the notes after them."], "notes_on_the_results": {"doubts": ["In rev-vdW-DF2 4 of 6 starts of RuH2(PF3)4* didn't stay as they were. The lowest of those became RuH(PF3)3* + PF3* + H*, 2.80 eV below the given state, which may be short-lived.", "On PET-MAD 9 of 56 starts of RuH2(PF3)4* broke up, so it may split where it reaches the slab, as most of those starts put it in a ready hole in the layer. Its state is only the lowest that stayed whole."]}, "run_times": ["a search for a fragment's layers with the learned potential PET-MAD (152 atoms): 3,733 s on 16 vCPUs (AMD EPYC).", "anneals by molecular dynamics, and relaxations with a learned potential, and not DFT (112 atoms): 30 s on one shared H100.", "relaxations with a learned potential, and not DFT (112 atoms): 1 s on one shared H100.", "rev-vdW-DF2 relaxation of a slab in our DFT code, 4 runs (112 atoms): 169 to 1,032 s each on 16 vCPUs (AMD EPYC, Intel Xeon).", "rev-vdW-DF2 single point on a slab in our DFT code, with a search for lower electronic states, 4 runs (112 to 131 atoms): 56 to 3,523 s each on 16 vCPUs (AMD EPYC, Intel Xeon).", "a search for a fragment's poses with the learned potential PET-MAD (119 atoms): 2,589 s on 16 vCPUs (AMD EPYC).", "a search for a step's saddles with the learned potential PET-MAD, 2 runs (119 to 131 atoms): 3,068 to 4,832 s each on 16 vCPUs (AMD EPYC, Intel Xeon).", "a search for a fragment's poses among spectators with the learned potential PET-MAD (131 atoms): 1,681 s on 16 vCPUs (Intel Xeon).", "rev-vdW-DF2 search for a saddle and its ends in our DFT code, with the learned potential PET-MAD choosing the steps (131 atoms): 4,404 s on 16 vCPUs (AMD EPYC).", "r²SCAN+rVV10 single point on a slab in our DFT code, with a search for lower electronic states, 2 runs (112 to 131 atoms): 369 to 514 s each on 16 vCPUs (AMD EPYC, Intel Xeon).", "optB88-vdW single point on a slab in our DFT code, with a search for lower electronic states, 2 runs (112 to 131 atoms): 135 to 156 s each on 16 vCPUs (AMD EPYC, Intel Xeon).", "RPBE single point on a slab in our DFT code, with a search for lower electronic states, 2 runs (112 to 131 atoms): 134 to 202 s each on 16 vCPUs (Intel Xeon).", "rev-vdW-DF2 force constants of an adsorbate by finite differences in our DFT code, 4 runs (131 atoms): 1,041 to 1,512 s each on 16 vCPUs (AMD EPYC, Intel Xeon)."]}